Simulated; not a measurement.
{"formula": "CsYCdF6", "space_group": "Imma", "property": "refractive index and optical absorption", "method": {"name": "r²SCAN by independent particles, moved to HSE06's gap, without excitons, local fields, phonons or spin–orbit coupling", "program": "dft", "known_error": "In our tests on 54 crystals with direct gaps over 1.2 eV, it missed the refractive index measured below the gap by 3% on average, while Abbe numbers were about a quarter too high, and absorption near the edge was often only half the measured."}, "notes": ["The onsets rest on HSE06's gap, which is too narrow in such halides, and leave out excitons, which lower a real edge and so take back part of that error. In our tests on five, that gap lay from 1.5 eV under the measured edge of absorption to 0.3 above it.", "The remaining notes are on the crystal's structure and ground state.", "The gap of a halide in r²SCAN is typically 25 to 35% too narrow, by our tests."], "structure": {"cell": {"a": 7.938, "b": 8.24, "c": 11.685}, "sites": [["Cs", "4e", 0, 0.25, 0.5712], ["Y", "4a", 0, 0, 0], ["Cd", "4c", 0.25, 0.25, 0.25], ["F", "4e", 0, 0.25, 0.3231], ["F", "4e", 0, 0.25, 0.9366], ["F", "16j", 0.2012, 0.0574, 0.1174]], "relaxed_in": "r²SCAN", "starting_structure": "a calculated one from the Alexandria database"}, "values": {"refractive_index_at_long_wavelengths": 1.43, "electronic_permittivity": 2.04, "refractive_index_at_589_nm": 1.44, "refractive_index_at_589_nm_by_polarisation": {"along a": 1.44, "along b": 1.43, "along c": 1.44}, "birefringence_at_long_wavelengths": 0.014, "birefringence_at_589_nm": 0.015, "abbe_number": 80, "onset_of_direct_absorption_at_1_per_μm_eV": 7.59, "onset_above_band_gap_eV": 1.22, "onset_of_direct_absorption_at_10_per_μm_eV": 8.07, "direct_absorption_at_589_nm_per_μm": 0, "efficiency_of_an_ideal_solar_cell_0.5_μm_thick_by_direct_absorption_percent": 0.0}, "ground_state": {"method": "r²SCAN", "program": "dft", "energy_above_hull_meV_per_atom": 92, "magnetic_order": "none"}, "notes_on_the_results": {"notes": ["Every transition is moved up by 1.25 eV, which makes the least direct gap 6.47 eV, as in HSE06. The band gap in HSE06 is 6.37 eV, and without phonons nothing is absorbed between the two.", "The transition across r²SCAN's least direct gap, at Γ, is forbidden or nearly so: its Kane energy 2|p|²/m is under 0.01 eV. The first transition at that point whose mean Kane energy is 1 eV or more lies 1.39 eV higher.", "Direct absorption that is under 1 per μm, but can still matter in a thick piece, begins at the least direct gap of 6.47 eV.", "Some polarisation reaches 1 per μm at 7.55 eV, and at 7.66 eV all of them do, a spread of 0.11 eV. By axis, it is first reached at 7.55 eV along a, 7.59 eV along b and 7.66 eV along c.", "Up to 13 eV, the mean ε₂, smoothed by 0.1 eV, has peaks of 0.74 at 8.8 eV and 1.9 at 11.1 eV."]}, "run_times": {"this_property": ["HSE06 single point with band energies (18 atoms, 16 k-points, bands at 3 k-points): 23 s on 16 vCPUs (Intel Xeon).", "r²SCAN single point with independent-particle optics (18 atoms, 48 k-points, 165 bands, k·p interpolation between the k-points): 2.2 min on 4 vCPUs (Intel Xeon).", "r²SCAN single point with independent-particle optics (18 atoms, 48 k-points, 1 k-point for the optics, 53 empty bands): 42 s on 4 vCPUs (Intel Xeon).", "Together these used 18 vCPU-minutes."]}}